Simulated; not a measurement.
{"formula": "NbMoCr4", "space_group": "F-43m", "property": "magnetic ground state among collinear orders", "method": {"name": "r²SCAN", "program": "dft", "known_error": "On metals of V to Ni other than oxides and halides in our tests, it told rightly whether a magnet has a net moment or is an antiferromagnet in 82 of 96, made strong magnets' net moments 14% too large on average, and gave moments to 13 of 22 that have no magnetic order. Its competing phases and elements may have used any of our builds. Put on one zero, their energies agreed within 0.13 meV per atom in nine of ten, but about one magnetic run in fifty ended in another state."}, "notes": ["The moments are spins alone, and a site's is that within a sphere whose radius is about 0.4 of its atom's shortest bond.", "The polarisation is averaged over about 0.1 eV.", "Moments that are too large can reverse the polarisation's sign, as they do in iron.", "r²SCAN puts the magnetic metals Cr, Fe and Co too low in energy beside many of their compounds, so one that has been made can seem unstable, most of all where that element is among its competing phases.", "In our tests r²SCAN made most magnetic metals' net moments too large, a few by over half. A weak moment can be several times too large, and even a large one may not be real."], "caution": "Some of these results are doubtful; see the notes after them.", "structure": {"cell": {"a": 6.843}, "sites": [["Nb", "4a", 0, 0, 0], ["Mo", "4c", 0.25, 0.25, 0.25], ["Cr", "16e", 0.6249, 0.6249, 0.6249]], "relaxed_in": "r²SCAN", "starting_structure": "a calculated one from the Alexandria database"}, "values": {"magnetic_order": "ferromagnetic", "kind_of_order_is_decided_in_this_method": false, "net_moment_μB_per_formula_unit": 1.11, "magnetisation_T": 0.16, "site_moments_μB": {"Nb": 0.09, "Mo": 0.12, "Cr": 0.2}, "spin_polarisation_at_fermi_level_percent": 6, "list_of_orders": [{"order": "parallel spins", "energy_meV_per_magnetic_atom": 0}, {"order": "no moments", "energy_meV_per_magnetic_atom": 2.7}]}, "ground_state": {"method": "r²SCAN", "program": "dft", "energy_above_hull_meV_per_atom": 282}, "notes_on_the_results": {"notes": ["By their coarse meshes of k-points, the list's energies can be several meV off.", "The magnetic order is undecided, since the lowest states are too close to rank with confidence. One of them has no moments, and the values are for another. DFT often gives a metal weak moments that the real one lacks, so this one's may not be real.", "This is the lowest state found from 14 collinear starts. The list's distances and energies, per Mo or Cr atom, are from rougher runs with fewer k-points, on the structure relaxed from parallel spins. With the full k-points, and relaxed only where that promised a gain, the best other state lies 2.4 meV per Mo or Cr atom higher."]}}